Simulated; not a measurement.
{"formula": "CsReCl4", "space_group": "Ama2", "property": "band gap under pressure", "method": {"name": "r²SCAN+rVV10, from cells of slightly less and more volume with the shape and atoms relaxed, at 0 K", "program": "dft", "known_error": "In our tests of r²SCAN on nine mostly stiff crystals without moments, the gap's dE/d ln V was on average 1.0 eV from the measured one and its dE/dP 7 meV per GPa, though a soft crystal's error per GPa can be many times that."}, "notes": ["The slopes leave out spin–orbit coupling, which can change them.", "The remaining notes are on the crystal's structure and ground state.", "The gap of a halide in r²SCAN+rVV10 is typically 25 to 35% too narrow, by our tests."], "caution": "Some of these results are doubtful; see the notes after them.", "values": {"gap_slope_with_pressure_meV_per_GPa": -12.8, "gap_slope_with_log_volume_eV": 0.23, "least_direct_gap_slope_with_log_volume_eV": 0.18, "hydrostatic_bulk_modulus_GPa": 17.9}, "structure": {"cell": {"a": 10.626, "b": 13.995, "c": 13.96}, "sites": [["Cs", "4a", 0, 0, 0], ["Cs", "4b", 0.25, 0.0925, 0.3946], ["Cs", "4b", 0.25, 0.3204, 0.1239], ["Re", "4b", 0.25, 0.1421, 0.7787], ["Re", "8c", 0.1354, 0.2849, 0.731], ["Cl", "4b", 0.25, 0.0614, 0.6343], ["Cl", "4b", 0.25, 0.1626, 0.9434], ["Cl", "4b", 0.25, 0.4262, 0.6839], ["Cl", "4b", 0.25, 0.4663, 0.3383], ["Cl", "8c", 0.0227, 0.1426, 0.7791], ["Cl", "8c", 0.0749, 0.1304, 0.2005], ["Cl", "8c", 0.0983, 0.3527, 0.881], ["Cl", "8c", 0.0992, 0.2484, 0.5714]], "relaxed_in": "r²SCAN+rVV10", "starting_structure": "a calculated one from the Materials Project"}, "ground_state": {"method": "r²SCAN+rVV10", "program": "dft", "energy_above_hull_meV_per_atom": 56, "band_gap_eV": 1.28, "band_gap_with_spin_orbit_eV": 1.22, "magnetic_order": "none"}, "notes_on_the_results": {"notes": ["With 2% less and more volume (steps of 0.02 in ln V), and the shape and atoms relaxed, the pressure changes by +0.38 and −0.33 GPa, which is a bulk modulus of 17.9 GPa. Each 1% of volume changes a by 0.35%, b by 0.34% and c by 0.31%.", "The r²SCAN+rVV10 gap changes by −5 meV when squeezed and by +4 meV when stretched, so dE/d ln V is 0.23 eV and dE/dP is −12.8 meV per GPa.", "The least direct gap changes by −4 meV when squeezed and by +3 meV when stretched, so its dE/d ln V is 0.18 eV and its dE/dP is −10.0 meV per GPa.", "A slope of under 1 eV in the volume is within the method's error, so even its sign is unsure."]}, "run_times": {"this_property": ["r²SCAN+rVV10 relaxation in a fixed cell, 8 runs (36 atoms, 36 k-points): from 35 s (1 step) to 3.1 min (6 steps) on 16 vCPUs (Intel Xeon), summing to 11 min.", "r²SCAN+rVV10 single point with band energies, 3 runs (36 atoms, 16 k-points, bands at 43 k-points): 88 s to 1.8 min each on 16 vCPUs (Intel Xeon), summing to 4.8 min.", "Together these used 4.3 vCPU-hours."]}}